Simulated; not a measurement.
{"formula": "Sr3AlAs3", "space_group": "Cmce", "property": "point defect", "of": {"defect": "C on As's site", "site": ["As", "8f", 0, 0.2096, 0.3976]}, "method": {"name": "r²SCAN+rVV10 supercell at one k-point, searched from several starting structures in PBEsol, corrected for its size, and set against HSE06's band edges", "program": "VASP 6.6.1, with our DFT code for the band edges and the permittivity, and pydefect 0.10.1 for the correction", "known_error": "Twenty-four acceptors' levels were 0.26 eV from measured ones on average, and mostly too deep; formation energies were 0.5 eV off for Schottky and Frenkel pairs, nearly all in halides, and a like calculation of neutral oxygen vacancies was 0.8 eV off."}, "notes": ["Charges from +3 to −1 were calculated, in a supercell of 56 atoms whose images lie 10.1 Å apart. There, at one mean-value k-point, away from Γ, VASP relaxed 17 defect structures with PBEsol, and then, with r²SCAN+rVV10, the best at each charge that the defect held. A relaxation stops, often at its first step in the second functional, once it is predicted to gain under 4 meV more in the first or 8 meV in the second, and that gain is counted. One that runs out of steps may have up to 50 meV left. The size correction (after Kumagai and Oba) uses a static permittivity of 14.7 to 16.5 by axis. Of two sites it is on the one that is lowest at a charge of −1, by 1.19 eV in PBEsol. Its other charges were started only there, and on another site its levels may differ.", "Only the nearest neighbours are listed, so longer bonds may be left out.", "The remaining notes are on the crystal's structure and ground state.", "The gap in r²SCAN+rVV10 is typically 20 to 30% too narrow, by our tests."], "caution": "Some of these results are doubtful; see the notes after them.", "structure": {"cell": {"a": 19.129, "b": 6.564, "c": 12.688}, "sites": [["Sr", "8f", 0, 0.174, 0.1512], ["Sr", "16g", 0.1769, 0.1877, 0.8687], ["Al", "8d", 0.4153, 0, 0], ["As", "8f", 0, 0.2096, 0.3976], ["As", "16g", 0.1586, 0.2042, 0.6201]], "relaxed_in": "r²SCAN+rVV10", "starting_structure": "a measured one from the Crystallography Open Database"}, "values": {"host_band_gap_eV": 1.58, "stable_charges": [0, -1], "transition_levels": [{"charges": "0/-1", "above_valence_band_eV": 0.44, "below_conduction_band_eV": 1.14}], "formation_energy_with_fermi_level_at_valence_band_top_eV": {"+2": 2.15, "+1": 2.24, "0": 2.12, "-1": 2.56}, "formation_energy_with_fermi_level_in_mid_gap_eV": 1.77, "growth_for_these_energies": {"favours_the_defect": "most", "chemical_potentials_from_elements_at_0_K_eV": {"C": 0.0, "As": -1.77}, "in_equilibrium_with": ["elemental C", "solid Sr₃As₂ (structure by analogy)", "solid Al₄C₃ from the Materials Project"]}, "unpaired_electrons": {"0": 1, "-1": 0}, "capture_of_a_carrier": {"charge_before": 0, "captures": "electron", "zero_phonon_line_eV": 1.14, "relaxation_energy_eV": 0.37, "mean_phonon_energy_meV": 32, "huang_rhys_factor": 11.5, "classical_barrier_to_nonradiative_capture_eV": 0.4, "emission_peak_if_radiative_eV": 0.77, "emission_width_at_300_K_eV": 0.35}}, "ground_state": {"method": "r²SCAN+rVV10", "program": "our DFT code", "energy_above_hull_meV_per_atom": 0, "magnetic_order": "none"}, "notes_on_the_results": {"notes": ["Aligned by the mean electrostatic potential, HSE06's valence-band top lies 0.23 eV below r²SCAN+rVV10's, and its conduction-band bottom 0.10 eV above r²SCAN+rVV10's, whose gap is 1.26 eV with the supercell's settings. Unless it is said below, a deep level stays put while those edges move, so its depth changes by that edge's shift.", "No positive state was found to be stable in the gap (though the crossing (+2/0) lies only 0.02 eV inside the valence band).", "At a charge of −1, it has 2 Al at 1.97 Å and 5 Sr at 2.75 to 3.63 Å, where As had 2 Al at 2.49 Å and 5 Sr at 3.11 to 3.47 Å. At a charge of 0, with one unpaired electron and 61% of the atoms' spin on one C, it has 2 Al at 2.02 Å and 5 Sr at 2.86 to 3.65 Å, where As had 2 Al at 2.49 Å and 5 Sr at 3.11 to 3.47 Å.", "At a charge of +1 it or the atoms near it can rearrange, but the best such structure that was found misses being stable by 0.12 eV where it comes nearest: it has 2 Al at 1.88 Å, 1 As at 2.20 Å and 2 Sr at 2.74 to 2.77 Å, where As had 2 Al at 2.49 Å and 5 Sr at 3.11 to 3.47 Å (of which 4 Sr are now 4.18 to 4.54 Å away), and lies 1.5 Å off the site.", "At a charge of 0 the defect can capture an electron from the conduction-band bottom, which frees 1.14 eV. The atoms then move, by 2.7 amu^½ Å in mass-weighted distance, and give 0.37 eV to phonons, so the emission peaks at 0.77 eV. Of that relaxation, 0.11 eV is the correction for the cell's size, mostly for the ions' polarisation beyond it. The motion and its forces are only those within the cell. By the forces that set off that motion, the phonons' mean energy is 32 meV, and so the Huang–Rhys factor is 12. That makes the band 0.26 eV wide at half its height in the cold, and 0.35 eV at 300 K. The two states' parabolas cross 0.40 eV up, which is the classical barrier to capture without light. Any error in HSE06's gap passes into these energies. Stiff modes rule the phonons' mean energy, so the Huang–Rhys factor is a lower bound. In our tests in GaN, this method's emission peaks were 0.15 to 0.9 eV too low.", "With the Fermi level at the valence-band top, the formation energy is 3.12 eV at a charge of +3. By these runs that charge is never stable, and in a larger cell the defect may not keep it.", "The remaining notes are on the crystal's structure and ground state.", "Learned potentials relaxed some other structures of this formula and put them higher, and DFT didn't calculate them, so one may still be lower."]}, "run_times": {"this_property": ["Our DFT code, r²SCAN single point (28 atoms, 12 k-points): 18 s on 4 vCPUs (AMD EPYC).", "Our DFT code, r²SCAN single point (28 atoms, 48 k-points): 16 s on 16 vCPUs (AMD EPYC).", "Our DFT code, r²SCAN single point with band energies (28 atoms, 12 k-points, bands at 31 k-points): 17 s on 16 vCPUs (AMD EPYC).", "Our DFT code, r²SCAN single point with band energies (28 atoms, 12 k-points, bands at 4 k-points): 22 s on 4 vCPUs (AMD EPYC).", "Our DFT code, HSE06 single point (28 atoms, 12 k-points): 2.5 min on 32 vCPUs (AMD EPYC).", "Our DFT code, r²SCAN single point with band energies (28 atoms, 45 k-points, bands at 4 k-points): 46 s on 4 vCPUs (Intel Xeon 6975P-C).", "Our DFT code, r²SCAN DFPT Γ-point phonons, permittivity and Born charges with their ground state (28 atoms, 45 k-points, further k-points of its own for the field's response): 18 min on 16 vCPUs (AMD EPYC).", "pydefect, finite-size charge corrections, 28 runs: 2 to 4 s each on 4 vCPUs (AMD EPYC), summing to 75 s.", "Its runs, timed or not, include those on the perfect crystal, and any on an element, but not those behind its hull of competing phases."]}}